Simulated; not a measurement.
{"formula": "Sr2Ga3Sn", "space_group": "Fmmm", "property": "electric field gradients and quadrupole couplings", "method": {"name": "r²SCAN", "program": "dft", "known_error": "In our tests on 74 crystals, 83 quadrupole couplings of various elements lay typically 10% from the measured ones, and within 25% four times in five, though small ones can be far off."}, "notes": ["The gradients are for atoms at rest. Vzz is the tensor's principal value of largest size. A coupling is the size of eQVzz/h, for the isotope's tabulated quadrupole moment Q (Stone, IAEA, INDC(NDS)-0833, 2021). A site's number counts its element's sites in the structure's order.", "Spin–orbit coupling is left out, which can move the gradients at and beside Sn. In our tests it moved some heavy elements' by next to nothing, and Bi's in Bi₂Se₃ by over half."], "caution": "Some of these results are doubtful; see the notes after them.", "values": {"sites": {"Sr1": {"Vzz_1e21_V_per_m2": 0.92, "asymmetry": 0.42, "isotope": "87Sr", "quadrupole_coupling_size_MHz": 6.79, "highest_NQR_line_MHz": 1.11}, "Sr2": {"Vzz_1e21_V_per_m2": 0.95, "asymmetry": 0.07, "isotope": "87Sr", "quadrupole_coupling_size_MHz": 6.97, "highest_NQR_line_MHz": 1.16}, "Ga1": {"Vzz_1e21_V_per_m2": -4.53, "asymmetry": 0.4, "Vzz_axis": "along a", "isotope": "69Ga", "quadrupole_coupling_size_MHz": 18.7, "highest_NQR_line_MHz": 9.61}, "Ga2": {"Vzz_1e21_V_per_m2": -4.22, "asymmetry": 0.13, "Vzz_axis": "at 28° to its shortest bond (to Ga)", "isotope": "69Ga", "quadrupole_coupling_size_MHz": 17.4, "highest_NQR_line_MHz": 8.74}, "Sn": {"Vzz_1e21_V_per_m2": -7.78, "asymmetry": 0.1}}}, "structure": {"cell": {"a": 8.837, "b": 9.64, "c": 15.325}, "sites": [["Sr", "8f", 0.25, 0.25, 0.25], ["Sr", "8h", 0, 0.2446, 0], ["Ga", "8i", 0, 0, 0.3408], ["Ga", "16n", 0.2395, 0, 0.4203], ["Sn", "8i", 0, 0, 0.1675]], "relaxed_in": "r²SCAN", "starting_structure": "a calculated one from the Alexandria database"}, "ground_state": {"method": "r²SCAN", "program": "dft", "energy_above_hull_meV_per_atom": 0, "magnetic_order": "none"}, "notes_on_the_results": {"notes": ["By Löwdin's projections, Ga1's p orbital along the axis of Vzz holds 0.79 electrons, and the two across it 0.77 each on average; Ga2's p orbital along the axis of Vzz holds 0.79 electrons, and the two across it 0.78 each on average. These counts move charge from anions to cations, so they compare only between sites with like neighbours, and to about 0.03 electron. In our tests an imbalance of under 0.2 electron followed the gradient poorly.", "At Sr1, Sr2 and Sn, a coarser mesh of k-points may change the gradient by up to a quarter, or by 0.04 × 10²¹ V/m² where it is small."]}, "run_times": {"this_property": ["r²SCAN single point with electric field gradients, 2 runs (12 atoms): 14 s (288 k-points) and 17 s (600 k-points) on 16 vCPUs (AMD EPYC).", "r²SCAN single point (12 atoms, 288 k-points): 17 s on 16 vCPUs (AMD EPYC).", "Together these used 13 vCPU-minutes."]}}